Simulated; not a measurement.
{"series": "Added Cl atoms in amorphous In–Ga–Zn oxide (In:Ga:Zn = 1:3:6)", "what_changes": "the site", "about": "These values are gathered from the members' own records, and the series may have further members that aren't given here. A pair of members is compared in the methods that have both. The methods disagree on it if two put it in opposite orders, each by more than any stated margin, and it's otherwise too close to tell if one is within that margin. Signs are counted likewise. A percentage is null where the mean size is within the margin. Agreement between methods doesn't show that they're right.", "quantities": [{"quantity": "the formation energy at charge −1, in eV", "methods_and_checks": ["Plane-wave PAW DFT in our DFT code, in periodic amorphous cells of about 72 metal atoms that a learned potential quenched and r²SCAN relaxed. r²SCAN found the structures, and the hybrids are single points there. DD-PBE0 has 1/ε∞ of exact exchange, and HISS is a double range-separated hybrid. Each site is an O that was chosen at random, apart from its cell's others. \"HSE06, relaxed\" is no single point, but has each structure converged again in HSE06. At each charge DFT relaxed starting structures about the site. Where a first round of those gave a form of the wanted sort, with an even number of electrons, a learned potential proposed more. The lowest form of that sort was taken, which needn't be the lowest in the cell. Where hops were searched, it then settled, step by step, into any lower minimum that it reaches with its charge kept, either over less than 0.2 eV or, if that minimum is no hop away, by a way no higher than its lowest hop. The film wasn't annealed about it. Only the ion Cl⁻ was searched, between the film's atoms or in the place of an O that it pushes out. The first starts lay within about 3.5 Å of the chosen O, and were followed wherever they relaxed to. A formation energy has the Fermi level at the same method's conduction edge, counts Cl from ½Cl₂ at rest, and has Kumagai and Oba's correction for a charge's images. A site that has no such form, as one that traps nothing, has no value. At 30 sites of ten such defects in three compositions, r²SCAN's search was repeated with up to twice the starts and other random shakes. Of their 55 forms, 51 kept their energy within 0.05 eV. The other four differed by 0.3 to 0.5 eV (20 to 35% of r²SCAN's mean gap), two each way, so a search can miss a lower form. In cells four times as large, relaxed again in r²SCAN at the lower cutoff and with no new search, 55 formation energies moved by 0.13 eV, and 39 levels by 0.12 (root mean squares; both about 9% of that gap). Those of charged added O, of two holes and of two trapped electrons moved by up to 0.5. At the same structures, 16 r²SCAN levels differed in VASP by 0.04 eV, and 47 formation energies by 0.08 (root mean squares; 3 and 6% of that gap). No energy or level of this defect in an amorphous film was compared with a measurement, so those and their trends with composition are unchecked. In crystals, the enthalpies of making ZnCl₂, GaCl₃ and InCl₃ from their metals' oxides and Cl₂, with O₂ given off, were compared with measured ones, at 298 K and with r²SCAN's harmonic modes. HSE06's were 0.06 eV off for each Cl (a root mean square; 25% of these small enthalpies), within our bar of 0.2 eV, r²SCAN's 28%, DD-PBE0's 24% and HISS's 9%. HSE06's changes between metals were off by 12% of the measured changes, within our bar of 50%. None has dispersion, which would lower these open crystals, so errors may cancel there. HSE06's gap of amorphous InGaZnO₄ is 21% under measured ones, and DD-PBE0's and HISS's are 8 to 9% over."], "members": [{"member": "cell 1, site 139", "note": "Its own metals are Zn3.", "r²SCAN": -1.45, "HSE06": -1.28, "DD-PBE0": -1.81, "HISS": -1.84, "HSE06, relaxed": -1.31}, {"member": "cell 2, site 80", "note": "Its own metals are Zn2.", "r²SCAN": -1.01, "HSE06": -0.86, "DD-PBE0": -1.39, "HISS": -1.42, "HSE06, relaxed": -0.89}, {"member": "cell 3, site 120", "note": "Its own metals are Zn2.", "r²SCAN": -1.57, "HSE06": -1.47, "DD-PBE0": -1.97, "HISS": -1.96, "HSE06, relaxed": -1.49}, {"member": "cell 4, site 70", "note": "Its own metals are InZn2. Its defect led to a lower form of the cell. A form of it settled lower while its hops were searched.", "r²SCAN": -1.52, "HSE06": -1.43, "DD-PBE0": -1.97, "HISS": -2.03, "HSE06, relaxed": -1.45}, {"member": "cell 5, site 106", "note": "Its own metals are InGaZn3.", "r²SCAN": -0.9, "HSE06": -0.81, "DD-PBE0": -1.37, "HISS": -1.54, "HSE06, relaxed": -0.83}, {"member": "cell 6, site 96", "note": "Its own metals are GaZn2.", "r²SCAN": -1.08, "HSE06": -0.96, "DD-PBE0": -1.46, "HISS": -1.46, "HSE06, relaxed": -0.99}, {"member": "cell 7, site 91", "note": "Its own metals are Zn2.", "r²SCAN": -1.37, "HSE06": -1.31, "DD-PBE0": -1.81, "HISS": -1.81, "HSE06, relaxed": -1.33}, {"member": "cell 8, site 103", "note": "Its own metals are GaZn2.", "r²SCAN": -1.06, "HSE06": -0.93, "DD-PBE0": -1.43, "HISS": -1.4, "HSE06, relaxed": -0.95}], "agreement": {"margin": 0.05, "all methods": {"on_each_member's_sign": {"agree": 8, "disagree": 0}, "on_each_pair's_order": {"agree": 20, "disagree": 3, "too_close_to_tell": 5}}, "HSE06 against r²SCAN": {"on_each_member's_sign": {"agree": 8, "disagree": 0}, "on_each_pair's_order": {"agree": 23, "disagree": 0, "too_close_to_tell": 5}, "mean_difference": 0.114, "mean_absolute_difference_as_percent_of_the_mean_size": 9.1, "mean_absolute_difference_in_changes_between_members_as_percent_of_their_mean_size": 13.9}, "DD-PBE0 against r²SCAN": {"on_each_member's_sign": {"agree": 8, "disagree": 0}, "on_each_pair's_order": {"agree": 23, "disagree": 0, "too_close_to_tell": 5}, "mean_difference": -0.406, "mean_absolute_difference_as_percent_of_the_mean_size": 32.6, "mean_absolute_difference_in_changes_between_members_as_percent_of_their_mean_size": 15.7}, "HISS against r²SCAN": {"on_each_member's_sign": {"agree": 8, "disagree": 0}, "on_each_pair's_order": {"agree": 20, "disagree": 3, "too_close_to_tell": 5}, "mean_difference": -0.437, "mean_absolute_difference_as_percent_of_the_mean_size": 35.1, "mean_absolute_difference_in_changes_between_members_as_percent_of_their_mean_size": 33.6}, "HSE06, relaxed against r²SCAN": {"on_each_member's_sign": {"agree": 8, "disagree": 0}, "on_each_pair's_order": {"agree": 24, "disagree": 0, "too_close_to_tell": 4}, "mean_difference": 0.09, "mean_absolute_difference_as_percent_of_the_mean_size": 7.2, "mean_absolute_difference_in_changes_between_members_as_percent_of_their_mean_size": 12.4}}}, {"quantity": "the barrier of the lowest hop found at charge −1 (Cl moves to another place), in eV", "methods_and_checks": ["Plane-wave PAW DFT in our DFT code, in periodic amorphous cells of about 72 metal atoms that a learned potential quenched and r²SCAN relaxed. r²SCAN found the structures, and the hybrids are single points there. DD-PBE0 has 1/ε∞ of exact exchange, and HISS is a double range-separated hybrid. Each site is an O that was chosen at random, apart from its cell's others. \"HSE06, relaxed\" is no single point, but has each structure converged again in HSE06. At each charge DFT relaxed starting structures about the site. Where a first round of those gave a form of the wanted sort, with an even number of electrons, a learned potential proposed more. The lowest form of that sort was taken, which needn't be the lowest in the cell. Where hops were searched, it then settled, step by step, into any lower minimum that it reaches with its charge kept, either over less than 0.2 eV or, if that minimum is no hop away, by a way no higher than its lowest hop. The film wasn't annealed about it. Only the ion Cl⁻ was searched, between the film's atoms or in the place of an O that it pushes out. The first starts lay within about 3.5 Å of the chosen O, and were followed wherever they relaxed to. A hop moves the defect by over 1.5 Å, or changes which anions are bonded to each other. It keeps its charge all the way, and in r²SCAN has a barrier back of at least 0.15 eV. Ways on which the charge leaves for a band weren't aimed at, and don't count. A move of under 2.5 Å counts only if the ion both loses a metal and gains one. Changing places with an O was hardly searched. A hop may only cross the void that it's in, and leaving that can take several times as much, so the lowest doesn't show how mobile it is. A hop's barrier is r²SCAN's highest saddle over the start, with no zero-point energy or correction for images. Where it has several, those within 0.1 eV of that one were tested too, and some lower ones, as where its prefactor is large. Its rate adds the waiting time over any of them that lengthens the wait by a quarter or more in some method. An untested one may still be the slowest. A rate is along that one way, and counts no time in any minimum but the start. A hop's end may fall further. A single hop may be undone, so these aren't the activation energies of diffusion. A hop is a site's lowest of its sort in r²SCAN, even where the defect would sooner ionise. A site has no value where none of that sort was converged, and may have none where its search suggests a lower one, so those that have one needn't be typical. Nor has it one in a method in which the hop is shallow, with a filled level at its start or a counted saddle over the conduction edge or within 0.3 eV of it. Of a site's hops that end with the same sort of bonds among anions, only the lowest counts, and none does where a lower way was left unjoined. At 14 sites of seven such defects in two compositions, r²SCAN's search was repeated with about twice the starts and paths. Two, of F and Cl in an O's place, found lower starts and hadn't ended. Of the others' 14 lowest barriers, eight stayed within 0.05 eV, and six fell, by 3 to 23%, so a lower hop is often missed. Converged again in cells four times as large, in r²SCAN at the lower cutoff, 13 barriers moved by 0.06 eV (root mean square; 4% of their mean), and one of them by about 20%. Another, which moves 26 atoms, didn't converge there. At the same structures, 94 r²SCAN barriers, none of them O₂'s, differed in VASP by 0.05 eV (root mean square; 4% of their mean), and the oxide ion's by 9%. Against the RPA at the same structures, 131 barriers of F, Cl, N₂ and the oxide ion differed by 8% in r²SCAN, 4% in HSE06, 5% in DD-PBE0 and 14% in HISS (root mean squares, over their mean of 1.3 eV). These defects' prefactors weren't tested, and nor was the harmonic approximation. We know of no measured barrier or rate that is surely this defect's, so these values are unchecked."], "members": [{"member": "cell 1, site 139", "note": "Its own metals are Zn3.", "r²SCAN": 0.97, "HSE06": 0.94, "DD-PBE0": 0.98, "HISS": 1.1, "HSE06, relaxed": 0.94}, {"member": "cell 2, site 80", "note": "Its own metals are Zn2.", "r²SCAN": 1.61, "HSE06": 1.6, "DD-PBE0": 1.59, "HISS": 1.51, "HSE06, relaxed": 1.59}, {"member": "cell 3, site 120", "note": "Its own metals are Zn2.", "r²SCAN": 1.48, "HSE06": 1.52, "DD-PBE0": 1.53, "HISS": 1.59, "HSE06, relaxed": 1.52}, {"member": "cell 4, site 70", "note": "Its own metals are InZn2. Its defect led to a lower form of the cell.", "r²SCAN": 0.93, "HSE06": 0.92, "DD-PBE0": 0.91, "HISS": 0.86, "HSE06, relaxed": 0.92}, {"member": "cell 5, site 106", "note": "Its own metals are InGaZn3.", "r²SCAN": 1.42, "HSE06": 1.42, "DD-PBE0": 1.45, "HISS": 1.58, "HSE06, relaxed": 1.43}, {"member": "cell 6, site 96", "note": "Its own metals are GaZn2.", "r²SCAN": 1.35, "HSE06": 1.35, "DD-PBE0": 1.36, "HISS": 1.41, "HSE06, relaxed": 1.36}, {"member": "cell 7, site 91", "note": "Its own metals are Zn2.", "r²SCAN": 1.43, "HSE06": 1.49, "DD-PBE0": 1.48, "HISS": 1.48, "HSE06, relaxed": 1.49}, {"member": "cell 8, site 103", "note": "Its own metals are GaZn2.", "r²SCAN": 1.62, "HSE06": 1.62, "DD-PBE0": 1.64, "HISS": 1.75, "HSE06, relaxed": 1.61}], "agreement": {"margin": 0.05, "all methods": {"on_each_member's_sign": {"agree": 8, "disagree": 0}, "on_each_pair's_order": {"agree": 20, "disagree": 3, "too_close_to_tell": 5}}, "HSE06 against r²SCAN": {"on_each_member's_sign": {"agree": 8, "disagree": 0}, "on_each_pair's_order": {"agree": 24, "disagree": 0, "too_close_to_tell": 4}, "mean_difference": 0.00625, "mean_absolute_difference_as_percent_of_the_mean_size": 1.4, "mean_absolute_difference_in_changes_between_members_as_percent_of_their_mean_size": 10.8}, "DD-PBE0 against r²SCAN": {"on_each_member's_sign": {"agree": 8, "disagree": 0}, "on_each_pair's_order": {"agree": 24, "disagree": 0, "too_close_to_tell": 4}, "mean_difference": 0.0162, "mean_absolute_difference_as_percent_of_the_mean_size": 1.9, "mean_absolute_difference_in_changes_between_members_as_percent_of_their_mean_size": 10.8}, "HISS against r²SCAN": {"on_each_member's_sign": {"agree": 8, "disagree": 0}, "on_each_pair's_order": {"agree": 20, "disagree": 2, "too_close_to_tell": 6}, "mean_difference": 0.0587, "mean_absolute_difference_as_percent_of_the_mean_size": 7.5, "mean_absolute_difference_in_changes_between_members_as_percent_of_their_mean_size": 36.9}, "HSE06, relaxed against r²SCAN": {"on_each_member's_sign": {"agree": 8, "disagree": 0}, "on_each_pair's_order": {"agree": 24, "disagree": 0, "too_close_to_tell": 4}, "mean_difference": 0.00625, "mean_absolute_difference_as_percent_of_the_mean_size": 1.8, "mean_absolute_difference_in_changes_between_members_as_percent_of_their_mean_size": 12.0}}}]}